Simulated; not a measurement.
{"formula": "Cs2MnP2O7", "space_group": "Pnma", "property": "infrared spectrum", "method": {"name": "r²SCAN+U (U = 1.7 eV on Mn), from the harmonic vibrations at Γ and the Born charges, with those charges from Berry phases, and with the electronic permittivity in HSE06", "program": "dft", "known_error": "In our tests of r²SCAN on 200 measured infrared and Raman lines of 41 crystals, half of the frequencies were within 1.6% and nine in ten within 7%, soft ones worst, but no intensity was compared with a measurement; none of those tests was on a magnet."}, "notes": ["In our tests HSE06's electronic permittivity was 5% below the measured one in MnO, and 7 to 25% below PBEsol+U's in four oxides.", "By symmetry, the optical modes are 22Ag + 14B1g + 22B2g + 14B3g, seen in Raman spectra alone; 21B1u + 13B2u + 21B3u, seen in infrared spectra alone; and 14Au, seen in neither.", "Only a few kinds of bond are examined in naming a mode's motion, so it may also stretch others.", "The magnetic order has less symmetry than the atoms, and the modes are averaged over its domains, so any splitting that it causes is left out.", "The lines are at their harmonic, transverse frequencies. Stability away from Γ wasn't calculated. Intensities are areas, averaged over directions and for a mole of the formula as it's written. A relative one has the largest as 100, and is null where symmetry forbids the line. Brackets give the direction of the field that is absorbed. Only the main shares of the kinetic energy are given.", "The remaining notes are on the crystal's structure and ground state.", "In our tests on oxides of divalent Mn or Ni, the gap in r²SCAN with a U was mostly too narrow, by up to 1.8 eV.", "r²SCAN+U can choose the wrong magnetic order, or give one to a crystal that really has none."], "structure": {"cell": {"a": 16.363, "b": 5.412, "c": 9.879}, "sites": [["Cs", "4c", 0.0801, 0.25, 0.1531], ["Cs", "4c", 0.3867, 0.25, 0.0275], ["Mn", "4c", 0.3134, 0.25, 0.3896], ["P", "4c", 0.0847, 0.25, 0.7727], ["P", "4c", 0.2593, 0.25, 0.7267], ["O", "4c", 0.0141, 0.25, 0.6754], ["O", "4c", 0.1656, 0.25, 0.6719], ["O", "4c", 0.3102, 0.25, 0.5983], ["O", "8d", 0.0922, 0.0157, 0.8571], ["O", "8d", 0.229, 0.5164, 0.3102]], "relaxed_in": "r²SCAN+U (U = 1.7 eV on Mn)", "starting_structure": "a calculated one from the Materials Cloud three-dimensional crystals database, as copied in the data set Massive Atomic Diversity"}, "values": {"infrared_active_lines": 55, "strongest_line_cm-1": 1092, "its_intensity_km_per_mol": 1760, "total_intensity_km_per_mol": 6345, "highest_polar_longitudinal_frequency_cm-1": 1211, "lines": [{"frequency_cm-1": 27, "symmetry": "B3g", "relative_intensity": null, "raman_active": true, "kinetic_energy": "Cs 49%, O 31%"}, {"frequency_cm-1": 32, "symmetry": "Au", "relative_intensity": null, "raman_active": false, "kinetic_energy": "Cs 52%, O 47%"}, {"frequency_cm-1": 34, "symmetry": "Ag", "relative_intensity": null, "raman_active": true, "kinetic_energy": "Cs 57%, O 20%"}, {"frequency_cm-1": 39, "symmetry": "Ag", "relative_intensity": null, "raman_active": true, "kinetic_energy": "Cs 52%, O 24%"}, {"frequency_cm-1": 40, "symmetry": "B3u (∥ a)", "relative_intensity": 0, "raman_active": false, "kinetic_energy": "Cs 75%, O 16%"}, {"frequency_cm-1": 42, "symmetry": "Au", "relative_intensity": null, "raman_active": false, "kinetic_energy": "Cs 84%"}, {"frequency_cm-1": 43, "symmetry": "B2u (∥ b)", "relative_intensity": 0, "raman_active": false, "kinetic_energy": "Cs 60%, O 40%"}, {"frequency_cm-1": 47, "symmetry": "B1g", "relative_intensity": null, "raman_active": true, "kinetic_energy": "Cs 80%"}, {"frequency_cm-1": 51, "symmetry": "B1g", "relative_intensity": null, "raman_active": true, "kinetic_energy": "Cs 83%, O 16%"}, {"frequency_cm-1": 53, "symmetry": "B1u (∥ c)", "relative_intensity": 0, "raman_active": false, "kinetic_energy": "Cs 94%"}, {"frequency_cm-1": 54, "symmetry": "B3g", "relative_intensity": null, "raman_active": true, "kinetic_energy": "Cs 81%, O 16%"}, {"frequency_cm-1": 54, "symmetry": "B2g", "relative_intensity": null, "raman_active": true, "kinetic_energy": "Cs 84%"}, {"frequency_cm-1": 55, "symmetry": "B1g", "relative_intensity": null, "raman_active": true, "kinetic_energy": "O 90%", "motion": "bends P₂O₇ groups"}, {"frequency_cm-1": 56, "symmetry": "B3u (∥ a)", "relative_intensity": 0, "raman_active": false, "kinetic_energy": "Cs 93%"}, {"frequency_cm-1": 56, "symmetry": "Ag", "relative_intensity": null, "raman_active": true, "kinetic_energy": "Cs 98%"}, {"frequency_cm-1": 56, "symmetry": "B2g", "relative_intensity": null, "raman_active": true, "kinetic_energy": "Cs 89%"}, {"frequency_cm-1": 63, "symmetry": "B1u (∥ c)", "relative_intensity": 0, "raman_active": false, "kinetic_energy": "Cs 81%"}, {"frequency_cm-1": 65, "symmetry": "B3g", "relative_intensity": null, "raman_active": true, "kinetic_energy": "O 76%, Cs 19%", "motion": "bends P₂O₇ groups"}, {"frequency_cm-1": 65, "symmetry": "Au", "relative_intensity": null, "raman_active": false, "kinetic_energy": "O 54%, Cs 26%"}, {"frequency_cm-1": 66, "symmetry": "B2g", "relative_intensity": null, "raman_active": true, "kinetic_energy": "Cs 81%"}, {"frequency_cm-1": 68, "symmetry": "B2u (∥ b)", "relative_intensity": 0, "raman_active": false, "kinetic_energy": "O 60%, Cs 37%", "motion": "bends P₂O₇ groups"}, {"frequency_cm-1": 70, "symmetry": "B2g", "relative_intensity": null, "raman_active": true, "kinetic_energy": "Cs 83%"}, {"frequency_cm-1": 70, "symmetry": "Au", "relative_intensity": null, "raman_active": false, "kinetic_energy": "O 55%, Cs 25%"}, {"frequency_cm-1": 70, "symmetry": "Ag", "relative_intensity": null, "raman_active": true, "kinetic_energy": "Cs 95%"}, {"frequency_cm-1": 71, "symmetry": "B1g", "relative_intensity": null, "raman_active": true, "kinetic_energy": "O 47%, Mn 23%, Cs 19%"}, {"frequency_cm-1": 71, "symmetry": "B1u (∥ c)", "relative_intensity": 0, "raman_active": false, "kinetic_energy": "Cs 88%"}, {"frequency_cm-1": 72, "symmetry": "B3g", "relative_intensity": null, "raman_active": true, "kinetic_energy": "O 79%, Cs 15%", "motion": "turns P₂O₇ groups"}, {"frequency_cm-1": 72, "symmetry": "B2u (∥ b)", "relative_intensity": 0, "raman_active": false, "kinetic_energy": "O 84%", "motion": "turns P₂O₇ groups"}, {"frequency_cm-1": 74, "symmetry": "B3u (∥ a)", "relative_intensity": 0, "raman_active": false, "kinetic_energy": "Cs 88%"}, {"frequency_cm-1": 75, "symmetry": "B3g", "relative_intensity": null, "raman_active": true, "kinetic_energy": "O 43%, Cs 34%"}, {"frequency_cm-1": 79, "symmetry": "B2u (∥ b)", "relative_intensity": 2, "raman_active": false, "kinetic_energy": "O 39%, Cs 36%, Mn 17%"}, {"frequency_cm-1": 81, "symmetry": "B1u (∥ c)", "relative_intensity": 2, "raman_active": false, "kinetic_energy": "Cs 37%, O 34%, P 18%"}, {"frequency_cm-1": 81, "symmetry": "B3u (∥ a)", "relative_intensity": 3, "raman_active": false, "kinetic_energy": "Cs 56%, O 27%"}, {"frequency_cm-1": 82, "symmetry": "B2g", "relative_intensity": null, "raman_active": true, "kinetic_energy": "Cs 51%, O 21%, Mn 17%"}, {"frequency_cm-1": 83, "symmetry": "Ag", "relative_intensity": null, "raman_active": true, "kinetic_energy": "Cs 49%, O 26%"}, {"frequency_cm-1": 95, "symmetry": "Ag", "relative_intensity": null, "raman_active": true, "kinetic_energy": "Cs 38%, O 38%, P 15%"}, {"frequency_cm-1": 95, "symmetry": "B1u (∥ c)", "relative_intensity": 0, "raman_active": false, "kinetic_energy": "O 45%, Cs 20%, Mn 18%"}, {"frequency_cm-1": 105, "symmetry": "B1g", "relative_intensity": null, "raman_active": true, "kinetic_energy": "O 80%", "motion": "turns P₂O₇ groups"}, {"frequency_cm-1": 105, "symmetry": "Au", "relative_intensity": null, "raman_active": false, "kinetic_energy": "O 78%", "motion": "turns P₂O₇ groups"}, {"frequency_cm-1": 106, "symmetry": "B2g", "relative_intensity": null, "raman_active": true, "kinetic_energy": "O 57%, P 21%", "motion": "turns P₂O₇ groups"}, {"frequency_cm-1": 107, "symmetry": "B3u (∥ a)", "relative_intensity": 0, "raman_active": false, "kinetic_energy": "O 41%, Cs 30%, Mn 15%"}, {"frequency_cm-1": 115, "symmetry": "Ag", "relative_intensity": null, "raman_active": true, "kinetic_energy": "O 47%, Mn 26%, P 17%"}, {"frequency_cm-1": 115, "symmetry": "B1u (∥ c)", "relative_intensity": 2, "raman_active": false, "kinetic_energy": "O 37%, Mn 25%, Cs 24%"}, {"frequency_cm-1": 138, "symmetry": "Au", "relative_intensity": null, "raman_active": false, "kinetic_energy": "O 79%, P 20%", "motion": "turns P₂O₇ groups"}, {"frequency_cm-1": 139, "symmetry": "B3g", "relative_intensity": null, "raman_active": true, "kinetic_energy": "O 78%, P 21%", "motion": "turns P₂O₇ groups"}, {"frequency_cm-1": 139, "symmetry": "B2u (∥ b)", "relative_intensity": 0, "raman_active": false, "kinetic_energy": "O 79%, P 21%", "motion": "turns P₂O₇ groups"}, {"frequency_cm-1": 140, "symmetry": "B1g", "relative_intensity": null, "raman_active": true, "kinetic_energy": "O 79%, P 20%", "motion": "turns P₂O₇ groups"}, {"frequency_cm-1": 154, "symmetry": "B3u (∥ a)", "relative_intensity": 0, "raman_active": false, "kinetic_energy": "O 57%, P 28%", "motion": "shifts P₂O₇ groups"}, {"frequency_cm-1": 159, "symmetry": "B2g", "relative_intensity": null, "raman_active": true, "kinetic_energy": "O 59%, P 31%", "motion": "shifts P₂O₇ groups"}, {"frequency_cm-1": 181, "symmetry": "B2u (∥ b)", "relative_intensity": 5, "raman_active": false, "kinetic_energy": "O 71%, Mn 24%", "motion": "bends P₂O₇ groups"}, {"frequency_cm-1": 182, "symmetry": "B3g", "relative_intensity": null, "raman_active": true, "kinetic_energy": "O 69%, Mn 25%", "motion": "bends P₂O₇ groups"}, {"frequency_cm-1": 185, "symmetry": "Au", "relative_intensity": null, "raman_active": false, "kinetic_energy": "O 65%, Mn 30%"}, {"frequency_cm-1": 185, "symmetry": "B1g", "relative_intensity": null, "raman_active": true, "kinetic_energy": "O 65%, Mn 30%"}, {"frequency_cm-1": 196, "symmetry": "Ag", "relative_intensity": null, "raman_active": true, "kinetic_energy": "Mn 53%, O 35%"}, {"frequency_cm-1": 196, "symmetry": "B1u (∥ c)", "relative_intensity": 3, "raman_active": false, "kinetic_energy": "Mn 49%, O 39%"}, {"frequency_cm-1": 208, "symmetry": "B3u (∥ a)", "relative_intensity": 0, "raman_active": false, "kinetic_energy": "Mn 79%, O 15%"}, {"frequency_cm-1": 209, "symmetry": "B2g", "relative_intensity": null, "raman_active": true, "kinetic_energy": "Mn 78%, O 16%"}, {"frequency_cm-1": 229, "symmetry": "B3u (∥ a)", "relative_intensity": 4, "raman_active": false, "kinetic_energy": "Mn 51%, O 38%"}, {"frequency_cm-1": 233, "symmetry": "Ag", "relative_intensity": null, "raman_active": true, "kinetic_energy": "O 52%, Mn 34%"}, {"frequency_cm-1": 234, "symmetry": "B1u (∥ c)", "relative_intensity": 0, "raman_active": false, "kinetic_energy": "O 51%, Mn 34%"}, {"frequency_cm-1": 237, "symmetry": "B2g", "relative_intensity": null, "raman_active": true, "kinetic_energy": "Mn 47%, O 38%"}, {"frequency_cm-1": 244, "symmetry": "Au", "relative_intensity": null, "raman_active": false, "kinetic_energy": "O 61%, Mn 38%", "motion": "stretches Mn–O"}, {"frequency_cm-1": 244, "symmetry": "B1g", "relative_intensity": null, "raman_active": true, "kinetic_energy": "O 61%, Mn 38%", "motion": "stretches Mn–O"}, {"frequency_cm-1": 245, "symmetry": "B2u (∥ b)", "relative_intensity": 18, "raman_active": false, "kinetic_energy": "O 56%, Mn 43%", "motion": "stretches Mn–O"}, {"frequency_cm-1": 247, "symmetry": "B3g", "relative_intensity": null, "raman_active": true, "kinetic_energy": "O 57%, Mn 42%", "motion": "stretches Mn–O"}, {"frequency_cm-1": 278, "symmetry": "B1u (∥ c)", "relative_intensity": 8, "raman_active": false, "kinetic_energy": "O 65%, Mn 29%"}, {"frequency_cm-1": 280, "symmetry": "Ag", "relative_intensity": null, "raman_active": true, "kinetic_energy": "O 68%, Mn 27%", "motion": "bends P₂O₇ groups"}, {"frequency_cm-1": 282, "symmetry": "B2g", "relative_intensity": null, "raman_active": true, "kinetic_energy": "O 82%", "motion": "bends P₂O₇ groups"}, {"frequency_cm-1": 284, "symmetry": "B3u (∥ a)", "relative_intensity": 0, "raman_active": false, "kinetic_energy": "O 82%", "motion": "bends P₂O₇ groups"}, {"frequency_cm-1": 308, "symmetry": "Au", "relative_intensity": null, "raman_active": false, "kinetic_energy": "O 94%", "motion": "bends P₂O₇ groups"}, {"frequency_cm-1": 309, "symmetry": "B2u (∥ b)", "relative_intensity": 0, "raman_active": false, "kinetic_energy": "O 94%", "motion": "bends P₂O₇ groups"}, {"frequency_cm-1": 309, "symmetry": "B3g", "relative_intensity": null, "raman_active": true, "kinetic_energy": "O 94%", "motion": "bends P₂O₇ groups"}, {"frequency_cm-1": 310, "symmetry": "B1g", "relative_intensity": null, "raman_active": true, "kinetic_energy": "O 94%", "motion": "bends P₂O₇ groups"}, {"frequency_cm-1": 315, "symmetry": "Ag", "relative_intensity": null, "raman_active": true, "kinetic_energy": "O 82%", "motion": "bends P₂O₇ groups"}, {"frequency_cm-1": 318, "symmetry": "B1u (∥ c)", "relative_intensity": 2, "raman_active": false, "kinetic_energy": "O 82%", "motion": "bends P₂O₇ groups"}, {"frequency_cm-1": 319, "symmetry": "B3u (∥ a)", "relative_intensity": 0, "raman_active": false, "kinetic_energy": "O 89%", "motion": "bends P₂O₇ groups"}, {"frequency_cm-1": 320, "symmetry": "B2g", "relative_intensity": null, "raman_active": true, "kinetic_energy": "O 79%, P 19%", "motion": "bends P₂O₇ groups"}, {"frequency_cm-1": 323, "symmetry": "B2g", "relative_intensity": null, "raman_active": true, "kinetic_energy": "O 88%", "motion": "bends P₂O₇ groups"}, {"frequency_cm-1": 331, "symmetry": "B3u (∥ a)", "relative_intensity": 0, "raman_active": false, "kinetic_energy": "O 77%, P 19%", "motion": "bends P₂O₇ groups"}, {"frequency_cm-1": 333, "symmetry": "B1u (∥ c)", "relative_intensity": 0, "raman_active": false, "kinetic_energy": "O 80%, P 16%", "motion": "bends P₂O₇ groups"}, {"frequency_cm-1": 333, "symmetry": "Ag", "relative_intensity": null, "raman_active": true, "kinetic_energy": "O 81%, P 16%", "motion": "bends P₂O₇ groups"}, {"frequency_cm-1": 446, "symmetry": "B1g", "relative_intensity": null, "raman_active": true, "kinetic_energy": "O 95%", "motion": "bends P₂O₇ groups"}, {"frequency_cm-1": 446, "symmetry": "Au", "relative_intensity": null, "raman_active": false, "kinetic_energy": "O 95%", "motion": "bends P₂O₇ groups"}, {"frequency_cm-1": 448, "symmetry": "B2u (∥ b)", "relative_intensity": 0, "raman_active": false, "kinetic_energy": "O 95%", "motion": "bends P₂O₇ groups"}, {"frequency_cm-1": 449, "symmetry": "B3g", "relative_intensity": null, "raman_active": true, "kinetic_energy": "O 95%", "motion": "bends P₂O₇ groups"}, {"frequency_cm-1": 472, "symmetry": "Ag", "relative_intensity": null, "raman_active": true, "kinetic_energy": "O 85%", "motion": "bends P₂O₇ groups"}, {"frequency_cm-1": 474, "symmetry": "B1u (∥ c)", "relative_intensity": 1, "raman_active": false, "kinetic_energy": "O 86%", "motion": "bends P₂O₇ groups"}, {"frequency_cm-1": 476, "symmetry": "B2g", "relative_intensity": null, "raman_active": true, "kinetic_energy": "O 85%", "motion": "bends P₂O₇ groups"}, {"frequency_cm-1": 479, "symmetry": "B3u (∥ a)", "relative_intensity": 2, "raman_active": false, "kinetic_energy": "O 85%, P 15%", "motion": "bends P₂O₇ groups"}, {"frequency_cm-1": 496, "symmetry": "Ag", "relative_intensity": null, "raman_active": true, "kinetic_energy": "O 74%, P 24%", "motion": "bends P₂O₇ groups"}, {"frequency_cm-1": 497, "symmetry": "B3u (∥ a)", "relative_intensity": 0, "raman_active": false, "kinetic_energy": "O 75%, P 24%", "motion": "bends P₂O₇ groups"}, {"frequency_cm-1": 499, "symmetry": "B2g", "relative_intensity": null, "raman_active": true, "kinetic_energy": "O 73%, P 25%", "motion": "bends P₂O₇ groups"}, {"frequency_cm-1": 501, "symmetry": "B1u (∥ c)", "relative_intensity": 0, "raman_active": false, "kinetic_energy": "O 73%, P 26%", "motion": "bends P₂O₇ groups"}, {"frequency_cm-1": 502, "symmetry": "Au", "relative_intensity": null, "raman_active": false, "kinetic_energy": "O 73%, P 27%", "motion": "bends P₂O₇ groups"}, {"frequency_cm-1": 502, "symmetry": "B2u (∥ b)", "relative_intensity": 0, "raman_active": false, "kinetic_energy": "O 73%, P 27%", "motion": "bends P₂O₇ groups"}, {"frequency_cm-1": 502, "symmetry": "B3g", "relative_intensity": null, "raman_active": true, "kinetic_energy": "O 73%, P 27%", "motion": "bends P₂O₇ groups"}, {"frequency_cm-1": 503, "symmetry": "B1g", "relative_intensity": null, "raman_active": true, "kinetic_energy": "O 73%, P 27%", "motion": "bends P₂O₇ groups"}, {"frequency_cm-1": 552, "symmetry": "B3u (∥ a)", "relative_intensity": 32, "raman_active": false, "kinetic_energy": "O 57%, P 40%", "motion": "bends P₂O₇ groups"}, {"frequency_cm-1": 553, "symmetry": "Ag", "relative_intensity": null, "raman_active": true, "kinetic_energy": "O 57%, P 40%", "motion": "bends P₂O₇ groups"}, {"frequency_cm-1": 555, "symmetry": "B2u (∥ b)", "relative_intensity": 7, "raman_active": false, "kinetic_energy": "O 77%, P 22%", "motion": "bends P₂O₇ groups"}, {"frequency_cm-1": 556, "symmetry": "B3g", "relative_intensity": null, "raman_active": true, "kinetic_energy": "O 77%, P 22%", "motion": "bends P₂O₇ groups"}, {"frequency_cm-1": 556, "symmetry": "Au", "relative_intensity": null, "raman_active": false, "kinetic_energy": "O 77%, P 22%", "motion": "bends P₂O₇ groups"}, {"frequency_cm-1": 556, "symmetry": "B1g", "relative_intensity": null, "raman_active": true, "kinetic_energy": "O 77%, P 22%", "motion": "bends P₂O₇ groups"}, {"frequency_cm-1": 565, "symmetry": "B1u (∥ c)", "relative_intensity": 0, "raman_active": false, "kinetic_energy": "O 61%, P 36%", "motion": "bends P₂O₇ groups"}, {"frequency_cm-1": 590, "symmetry": "B2g", "relative_intensity": null, "raman_active": true, "kinetic_energy": "O 68%, P 29%", "motion": "bends P₂O₇ groups"}, {"frequency_cm-1": 610, "symmetry": "B1u (∥ c)", "relative_intensity": 0, "raman_active": false, "kinetic_energy": "O 79%, P 20%", "motion": "bends P₂O₇ groups"}, {"frequency_cm-1": 611, "symmetry": "Ag", "relative_intensity": null, "raman_active": true, "kinetic_energy": "O 80%, P 20%", "motion": "bends P₂O₇ groups"}, {"frequency_cm-1": 612, "symmetry": "B2g", "relative_intensity": null, "raman_active": true, "kinetic_energy": "O 78%, P 21%", "motion": "bends P₂O₇ groups"}, {"frequency_cm-1": 612, "symmetry": "B3u (∥ a)", "relative_intensity": 0, "raman_active": false, "kinetic_energy": "O 80%, P 20%", "motion": "bends P₂O₇ groups"}, {"frequency_cm-1": 731, "symmetry": "B1u (∥ c)", "relative_intensity": 10, "raman_active": false, "kinetic_energy": "O 52%, P 48%", "motion": "stretches P–O symmetrically"}, {"frequency_cm-1": 733, "symmetry": "Ag", "relative_intensity": null, "raman_active": true, "kinetic_energy": "O 52%, P 48%", "motion": "stretches P–O symmetrically"}, {"frequency_cm-1": 734, "symmetry": "B2g", "relative_intensity": null, "raman_active": true, "kinetic_energy": "O 56%, P 44%", "motion": "stretches P–O symmetrically"}, {"frequency_cm-1": 734, "symmetry": "B3u (∥ a)", "relative_intensity": 0, "raman_active": false, "kinetic_energy": "O 55%, P 45%", "motion": "stretches P–O symmetrically"}, {"frequency_cm-1": 862, "symmetry": "Ag", "relative_intensity": null, "raman_active": true, "kinetic_energy": "O 81%, P 19%", "motion": "stretches P–O antisymmetrically"}, {"frequency_cm-1": 864, "symmetry": "B3u (∥ a)", "relative_intensity": 47, "raman_active": false, "kinetic_energy": "O 80%, P 20%", "motion": "stretches P–O antisymmetrically"}, {"frequency_cm-1": 873, "symmetry": "B1u (∥ c)", "relative_intensity": 3, "raman_active": false, "kinetic_energy": "O 79%, P 21%", "motion": "stretches P–O antisymmetrically"}, {"frequency_cm-1": 906, "symmetry": "B2g", "relative_intensity": null, "raman_active": true, "kinetic_energy": "O 76%, P 23%", "motion": "stretches P–O antisymmetrically"}, {"frequency_cm-1": 987, "symmetry": "Ag", "relative_intensity": null, "raman_active": true, "kinetic_energy": "O 98%", "motion": "stretches P–O symmetrically"}, {"frequency_cm-1": 988, "symmetry": "B1u (∥ c)", "relative_intensity": 0, "raman_active": false, "kinetic_energy": "O 98%", "motion": "stretches P–O symmetrically"}, {"frequency_cm-1": 989, "symmetry": "B2g", "relative_intensity": null, "raman_active": true, "kinetic_energy": "O 98%", "motion": "stretches P–O symmetrically"}, {"frequency_cm-1": 989, "symmetry": "B3u (∥ a)", "relative_intensity": 0, "raman_active": false, "kinetic_energy": "O 98%", "motion": "stretches P–O symmetrically"}, {"frequency_cm-1": 1036, "symmetry": "B3u (∥ a)", "relative_intensity": 2, "raman_active": false, "kinetic_energy": "O 83%, P 17%", "motion": "stretches P–O symmetrically"}, {"frequency_cm-1": 1037, "symmetry": "Ag", "relative_intensity": null, "raman_active": true, "kinetic_energy": "O 83%, P 17%", "motion": "stretches P–O symmetrically"}, {"frequency_cm-1": 1037, "symmetry": "B1u (∥ c)", "relative_intensity": 6, "raman_active": false, "kinetic_energy": "O 83%, P 17%", "motion": "stretches P–O symmetrically"}, {"frequency_cm-1": 1038, "symmetry": "B2g", "relative_intensity": null, "raman_active": true, "kinetic_energy": "O 82%, P 18%", "motion": "stretches P–O symmetrically"}, {"frequency_cm-1": 1076, "symmetry": "B2u (∥ b)", "relative_intensity": 0, "raman_active": false, "kinetic_energy": "O 56%, P 44%", "motion": "stretches P–O antisymmetrically"}, {"frequency_cm-1": 1077, "symmetry": "B3g", "relative_intensity": null, "raman_active": true, "kinetic_energy": "O 56%, P 44%", "motion": "stretches P–O antisymmetrically"}, {"frequency_cm-1": 1077, "symmetry": "Au", "relative_intensity": null, "raman_active": false, "kinetic_energy": "O 56%, P 44%", "motion": "stretches P–O antisymmetrically"}, {"frequency_cm-1": 1078, "symmetry": "B1g", "relative_intensity": null, "raman_active": true, "kinetic_energy": "O 56%, P 44%", "motion": "stretches P–O antisymmetrically"}, {"frequency_cm-1": 1092, "symmetry": "B2u (∥ b)", "relative_intensity": 100, "raman_active": false, "kinetic_energy": "O 55%, P 45%", "motion": "stretches P–O antisymmetrically"}, {"frequency_cm-1": 1093, "symmetry": "Au", "relative_intensity": null, "raman_active": false, "kinetic_energy": "O 55%, P 45%", "motion": "stretches P–O antisymmetrically"}, {"frequency_cm-1": 1094, "symmetry": "B3g", "relative_intensity": null, "raman_active": true, "kinetic_energy": "O 55%, P 45%", "motion": "stretches P–O antisymmetrically"}, {"frequency_cm-1": 1094, "symmetry": "B1g", "relative_intensity": null, "raman_active": true, "kinetic_energy": "O 55%, P 45%", "motion": "stretches P–O antisymmetrically"}, {"frequency_cm-1": 1116, "symmetry": "B1u (∥ c)", "relative_intensity": 47, "raman_active": false, "kinetic_energy": "O 58%, P 42%", "motion": "stretches P–O antisymmetrically"}, {"frequency_cm-1": 1116, "symmetry": "Ag", "relative_intensity": null, "raman_active": true, "kinetic_energy": "O 57%, P 43%", "motion": "stretches P–O antisymmetrically"}, {"frequency_cm-1": 1141, "symmetry": "B3u (∥ a)", "relative_intensity": 22, "raman_active": false, "kinetic_energy": "O 58%, P 42%", "motion": "stretches P–O antisymmetrically"}, {"frequency_cm-1": 1148, "symmetry": "B2g", "relative_intensity": null, "raman_active": true, "kinetic_energy": "O 57%, P 43%", "motion": "stretches P–O antisymmetrically"}, {"frequency_cm-1": 1175, "symmetry": "Ag", "relative_intensity": null, "raman_active": true, "kinetic_energy": "O 55%, P 45%", "motion": "stretches P–O antisymmetrically"}, {"frequency_cm-1": 1181, "symmetry": "B1u (∥ c)", "relative_intensity": 24, "raman_active": false, "kinetic_energy": "O 56%, P 44%", "motion": "stretches P–O antisymmetrically"}, {"frequency_cm-1": 1189, "symmetry": "B3u (∥ a)", "relative_intensity": 2, "raman_active": false, "kinetic_energy": "O 56%, P 44%", "motion": "stretches P–O antisymmetrically"}, {"frequency_cm-1": 1200, "symmetry": "B2g", "relative_intensity": null, "raman_active": true, "kinetic_energy": "O 56%, P 44%", "motion": "stretches P–O antisymmetrically"}]}, "ground_state": {"method": "r²SCAN+U", "program": "dft", "energy_above_hull_meV_per_atom": 0, "magnetic_order": "antiferromagnetic"}, "notes_on_the_results": {"notes": ["The Born charges, as means over directions and each element's atoms, are 1.34 for Cs, 2.30 for Mn, 3.25 for P and −1.64 for O. A line's dipole needn't follow from the mean Born charges, since their principal values run from −2.85 to −1.06 for O."]}, "run_times": {"this_property": ["r²SCAN+U finite-difference Γ-point phonons with their ground state (96 atoms, 8 k-points, spin-polarised): 76 min on 16 vCPUs (AMD EPYC).", "r²SCAN+U single point with Berry-phase polarisation, 73 runs (96 atoms, 18 k-points, spin-polarised): 96 s to 8.5 min each on 16 vCPUs, summing to 5.3 h.", "HSE06 single point (96 atoms, 2 k-points, spin-polarised): 4.2 min on 16 vCPUs (Intel Xeon).", "HSE06 DFPT permittivity and Born charges with their ground state (96 atoms, 2 k-points, further k-points of its own for the field's response, spin-polarised): 39 min on 32 vCPUs (Intel Xeon).", "Together these used 126 vCPU-hours."]}}